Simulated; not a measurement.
{"formula": "Pr5Co19B6", "space_group": "P6/mmm", "property": "magnetic ground state among collinear orders", "method": {"name": "r²SCAN", "program": "our DFT code", "known_error": "On metals of V to Ni other than oxides and halides in our tests, it told rightly whether a magnet has a net moment or is an antiferromagnet in 82 of 96, made strong magnets' net moments 14% too large on average, and gave moments to 13 of 22 that have no magnetic order. Its competing phases and elements may have used any of our builds. Put on one zero, their energies agreed within 0.13 meV per atom in nine of ten, but about one magnetic run in fifty ended in another state."}, "notes": ["The moments are spins alone, and a site's is that within a sphere whose radius is about 0.4 of its atom's shortest bond.", "A label such as Pr1 counts that element's sites, in the structure's order.", "Moments that are too large can reverse the polarisation's sign, as they do in iron.", "Pr is calculated as trivalent, with its 4f electrons held in the core, so their moment and levels are left out. Its PAW file is pslibrary's, regenerated with an added f projector that was set by agreement with VASP.", "r²SCAN puts the magnetic metals Cr, Fe and Co too low in energy beside many of their compounds, so one that has been made can seem unstable, most of all where that element is among its competing phases.", "In our tests r²SCAN made most magnetic metals' net moments too large, a few by over half. A weak moment can be several times too large, and even a large one may not be real."], "caution": "Some of these results are doubtful; see the notes after them.", "values": {"magnetic_order_without_4f_moments": "ferromagnetic", "kind_of_order_is_decided_in_this_method": false, "net_moment_without_4f_moments_μB_per_formula_unit": 18.81, "magnetisation_without_4f_moments_T": 0.58, "site_moments_without_4f_moments_μB": {"Pr1": -0.19, "Pr2": -0.22, "Pr3": -0.11, "Co2": 1.94, "Co3": [1.27, 1.02], "Co4": [1.39, 1.34], "B1": -0.08, "B2": -0.03}, "spin_polarisation_at_fermi_level_percent_without_4f_moments": -45, "list_of_orders": [{"order": "parallel spins with another filling of the orbitals", "energy_meV_per_magnetic_atom": -8.1}, {"order": "spins opposed in none of the Co2–Co3 pairs at 2.44 Å, none of the Co2–Co4 pairs at 2.45 Å, all of the Co3–Co3 pairs at 2.87 Å and all of the Co4–Co4 pairs at 5.78 Å", "energy_meV_per_magnetic_atom": -3.2}, {"order": "spins opposed in none of the Co2–Co3 pairs at 2.44 Å, none of the Co2–Co4 pairs at 2.45 Å, all of the Co3–Co3 pairs at 2.87 Å and none of the Co4–Co4 pairs at 5.78 Å", "energy_meV_per_magnetic_atom": -0.6}, {"order": "parallel spins", "energy_meV_per_magnetic_atom": 0}, {"order": "spins opposed in all of the Co2–Co3 pairs at 2.44 Å, none of the Co2–Co4 pairs at 2.45 Å, none of the Co3–Co3 pairs at 2.87 Å and none of the Co4–Co4 pairs at 5.78 Å", "energy_meV_per_magnetic_atom": 98}]}, "structure": {"cell": {"a": 5.147, "c": 16.466}, "sites": [["Pr", "1a", 0, 0, 0], ["Pr", "2e", 0, 0, 0.2042], ["Pr", "2e", 0, 0, 0.4084], ["Co", "3g", 0.5, 0, 0.5], ["Co", "4h", "1/3", "2/3", 0.2054], ["Co", "6i", 0.5, 0, 0.0871], ["Co", "6i", 0.5, 0, 0.3241], ["B", "2c", "1/3", "2/3", 0], ["B", "4h", "1/3", "2/3", 0.4127]], "relaxed_in": "r²SCAN", "starting_structure": "a calculated one from the Materials Project"}, "ground_state": {"method": "r²SCAN", "program": "our DFT code", "energy_above_hull_meV_per_atom": 90}, "notes_on_the_results": {"notes": ["By their coarse meshes of k-points, the list's energies can be several meV off.", "The polarisation is averaged over about 0.1 eV, and is negative since it favours the minority spin.", "The magnetic order is undecided, since no other order was obtained on this structure. The values are for the one that reached it.", "This is the lowest state found from 74 collinear starts. The list's distances and energies, per magnetic atom, are from rougher runs with fewer k-points, on the structure to which parallel spins first relaxed. The lowest of them is this state. The list leaves out further states, from +2.4 up. The atoms that count as magnetic here are 84% of the Co.", "Parallel spins gain 9.6 meV per magnetic atom by a distortion that changes the crystal's symmetry, to which an opposed start led. No other order was obtained there, so none is compared with it.", "A distortion to a lower symmetry strains the crystal by up to 0.3% and shifts atoms by up to 0.02 Å, which is averaged out in the structure that is given."]}}